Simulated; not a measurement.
{"formula": "CaCo2SiP", "space_group": "I4mm", "property": "plasma frequency and Fermi velocity", "method": {"name": "r²SCAN", "program": "The DFT code and BoltzTraP2 26.3.1", "known_error": "In our tests on 28 metals, its plasma frequencies missed the measured ones by 13% in the median and were mostly too high, most of all in the magnets Fe and FeSn, at 1.7 and 2.6 times the measured."}, "notes": ["BoltzTraP2 interpolated the bands from 620 irreducible k-points. The sums over the Fermi surface are at 300 K, without spin–orbit coupling, averaged over magnetic domains. The plasma frequency is Drude's, unscreened. All electrons are taken to have one mean free path λ, which isn't calculated. Correlations that make electrons heavier are left out.", "These are the figures of the magnetic order that is given, and can change much with that order.", "The remaining notes are on the crystal's structure and ground state.", "r²SCAN puts the magnetic metals Cr, Fe and Co too low in energy beside many of their compounds, so one that has been made can seem unstable, most of all where that element is among its competing phases.", "r²SCAN can give a metal moments that are too large, or that the real one lacks, and can choose the wrong order."], "caution": "The crystal's structure or ground state is in some doubt; see the notes after the results.", "structure": {"cell": {"a": 3.841, "c": 9.694}, "sites": [["Ca", "2a", 0, 0, 0], ["Co", "4b", 0, 0.5, 0.2443], ["Si", "2a", 0, 0, 0.3658], ["P", "2a", 0, 0, 0.6296]], "relaxed_in": "r²SCAN", "starting_structure": "a calculated one from the Open Quantum Materials Database"}, "values": {"plasma_frequency_eV": 3.45, "rms_fermi_velocity_1e5_m_per_s": 3.72, "resistivity_times_mean_free_path_1e-16_ohm_m2": 16.1, "lowest_plasma_frequency_eV": 3.31, "highest_plasma_frequency_eV": 3.73, "resistivity_times_mean_free_path_along_best_axis_1e-16_ohm_m2": 15.1, "resistivity_times_mean_free_path_along_worst_axis_1e-16_ohm_m2": 16.6}, "ground_state": {"method": "r²SCAN", "program": "dft", "energy_above_hull_meV_per_atom": 21, "magnetic_order": "antiferromagnetic"}, "notes_on_the_results": {"notes": ["The plasma frequency is 3.31 eV in the ab plane and 3.73 along c, with a root mean square of 3.45. On their own k-mesh, these sums have 0.47 states per eV and atom at the Fermi level.", "The resistivity times λ is 16.6 × 10⁻¹⁶ Ω m² in the ab plane and 15.1 along c, with a harmonic mean of 16.1.", "The remaining notes are on the crystal's structure and ground state.", "In its magnetic order, a distortion strains the crystal by up to 0.9%, which is averaged out in the structure that is given."]}, "run_times": {"this_property": ["r²SCAN single point with band energies, 5 runs (10 atoms, 600 k-points, spin-polarised): from 23 s (bands at 100 k-points) to 50 s (bands at 320 k-points) on 16 vCPUs (AMD EPYC), summing to 3.5 min.", "BoltzTraP2, band interpolation and Boltzmann transport, 3 runs (10 atoms, 12 bands): from 5 s (266 irreducible k-points) to 6 s (100 irreducible k-points) on 4 vCPUs (Intel Xeon), summing to 16 s.", "Together these used 57 vCPU-minutes."]}}